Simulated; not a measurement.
{"formula": "Cr5Fe3", "space_group": "Cmmm", "property": "relaxed structure and formation energy", "method": {"name": "r²SCAN", "program": "dft", "known_error": "On magnetic metals in our tests, it missed measured formation enthalpies by 0.08 eV per atom and volumes by 2% on average. Its competing phases and elements may have used any of our builds. Put on one zero, their energies agreed within 0.13 meV per atom in nine of ten, but about one magnetic run in fifty ended in another state."}, "notes": ["A learned potential took the relaxation's first steps, and DFT finished it. No distortion of lower symmetry was looked for, except any that an order of spins or orbitals brings, so the crystal may be unstable against one.", "The hull is built from a list of measured and predicted phases of these elements, in the same method. Most of those were relaxed by a learned potential and then loosely by DFT, which in a few left the potential's cell as it was.", "In our tests the cohesive energies of 22 transition metals missed by 0.4 eV per atom on average, and a compound carries its elements' errors in proportion.", "The states at the Fermi level are averaged over about 0.1 eV.", "A label such as Cr1 counts that element's sites, in the structure's order.", "The formation energy is relative to antiferromagnetic bcc Cr and ferromagnetic bcc Fe.", "Our list of phases has no other structure of this formula, so none was compared.", "r²SCAN puts the magnetic metals Cr, Fe and Co too low in energy beside many of their compounds, so one that has been made can seem unstable, most of all where that element is among its competing phases. In our tests, the formation energies of CoSb, Co₂P, Zr₂Co, HfCo₂, FeGe, FeSi and Cr₃Si lay about 0.1 to 0.2 eV per atom above measured ones, but those of Pt's alloys with Cr or Fe (CrPt₃, FePt, FePt₃ and Fe₃Pt) lay about as far below.", "r²SCAN can give a metal moments that are too large, or that the real one lacks, and can choose the wrong order."], "values": {"formation_energy_eV_per_atom": 0.17, "energy_above_hull_meV_per_atom": 170, "cohesive_energy_eV_per_atom": 3.76, "band_gap_eV": 0.0, "states_at_fermi_level_per_eV_per_atom": 0.39, "unenhanced_sommerfeld_coefficient_mJ_per_K2_per_mol_of_atoms": 0.92, "density_g_per_cm3": 7.04, "volume_Å3_per_atom": 12.61, "magnetic_order": "antiferromagnetic", "kind_of_order_is_decided_in_this_method": true, "net_moment_μB_per_formula_unit": 0.0, "dimensions_of_bonding": 3, "is_polar": false, "nearest_neighbours_Å": {"Fe–Fe": 2.45, "Cr–Fe": 2.5, "Cr–Cr": 2.56}, "neighbours": {"Cr1": "14 Cr (8 at 2.56, 2 at 2.95 and 4 at 2.96 Å)", "Cr2": "4 Fe (2 at 2.50 and 2 at 2.91 Å) and 10 Cr (6 at 2.56, 2 at 2.95 and 2 at 2.96 Å)", "Cr3": "14 Cr (8 at 2.56, 2 at 2.95 and 4 at 2.96 Å)", "Fe1": "14 Fe (8 at 2.45 to 2.56 and 6 at 2.87 to 2.95 Å)", "Fe2": "10 Fe (6 at 2.45 to 2.56 and 4 at 2.87 to 2.95 Å) and 4 Cr (2 at 2.50 and 2 at 2.91 Å)"}, "lowest_mixture_of_other_formulas": [{"formula": "Cr", "share_of_atoms": 0.625}, {"formula": "Fe", "share_of_atoms": 0.375}], "energy_above_that_mixture_meV_per_atom": 170}, "structure": {"cell": {"a": 2.945, "b": 4.195, "c": 16.329}, "sites": [["Cr", "2a", 0, 0, 0], ["Cr", "4k", 0, 0, 0.2562], ["Cr", "4l", 0, 0.5, 0.128], ["Fe", "2d", 0, 0, 0.5], ["Fe", "4l", 0, 0.5, 0.38]], "relaxed_in": "r²SCAN", "before_relaxation": {"source": "a calculated one from the Alexandria database", "space_group": "Cmmm", "cell": {"a": 2.889, "b": 3.924, "c": 16.101}, "sites": [["Cr", "2a", 0, 0, 0], ["Cr", "4k", 0, 0, 0.2525], ["Cr", "4l", 0, 0.5, 0.1264], ["Fe", "2d", 0, 0, 0.5], ["Fe", "4l", 0, 0.5, 0.3764]]}}, "run_times": {"relaxation_and_ground_state": ["The learned potential PET-OMat, first guess at the structure, which DFT may not use (8 atoms): 11 s on 4 vCPUs (AMD EPYC).", "r²SCAN single point, 29 runs (8 atoms): from 10 s (392 k-points, light settings) to 31 s (392 k-points, spin-polarised, light settings) on 4 vCPUs (AMD EPYC), summing to 10 min.", "r²SCAN single point, 38 runs (spin-polarised): from 7 s (16 atoms, 196 k-points, light settings) to 40 s (16 atoms, 540 k-points) on 16 vCPUs (AMD EPYC), summing to 11 min.", "r²SCAN relaxation, 9 runs (spin-polarised): from 13 s (8 atoms, 512 k-points, 6 steps) to 70 s (16 atoms, 540 k-points, 6 steps) on 16 vCPUs (AMD EPYC), summing to 3.9 min.", "r²SCAN single point, 3 runs (8 atoms, spin-polarised): from 32 s (96 k-points) to 1.8 min (392 k-points, light settings) on 4 vCPUs (AMD EPYC), summing to 4.0 min.", "r²SCAN single point, 2 runs (16 atoms, 196 k-points, spin-polarised, light settings): 30 s to 7.2 min each on 16 vCPUs (AMD EPYC).", "r²SCAN single point with band energies (16 atoms, 540 k-points, bands at 216 k-points, spin-polarised): 58 s on 16 vCPUs (AMD EPYC).", "Together these used 7.4 vCPU-hours."]}}